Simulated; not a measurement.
{"formula": "Sn4GeSe5", "space_group": "I4", "property": "lattice thermal conductivity", "of": {"temperature_K": 300}, "method": {"name": "harmonic phonons by finite displacements in r²SCAN+rVV10", "program": "Our DFT code for the forces and phonopy 4.13 for the interpolation, with our own scripts for the force constants and sums", "known_error": "In our tests of r²SCAN, 11 of 136 crystals with a measured structure had an imaginary mode, and in 7 crystals whose lowest mode was at 20i to 73i cm⁻¹, VASP's lay within 9 cm⁻¹ of it."}, "notes": ["The values leave out spin–orbit coupling.", "The remaining notes are on the crystal's structure and ground state.", "With spin–orbit coupling a gap in r²SCAN+rVV10 is usually too narrow, so it needn't be nearer the real one than the gap without."], "caution": "Some of these results are doubtful; see the notes after them.", "values": {"conductivity_W_per_m_K": null}, "structure": {"cell": {"a": 9.36, "c": 5.984}, "sites": [["Sn", "8c", 0.1005, 0.3005, 0], ["Ge", "2a", 0, 0, 0.4804], ["Se", "2a", 0, 0, 0.0498], ["Se", "8c", 0.099, 0.2902, 0.525]], "relaxed_in": "r²SCAN+rVV10", "starting_structure": "a calculated one from the Alexandria database"}, "ground_state": {"method": "r²SCAN+rVV10", "program": "our DFT code", "energy_above_hull_meV_per_atom": 54, "magnetic_order": "none"}, "notes_on_the_results": {"notes": ["No conductivity was calculated, since the Boltzmann equation needs every phonon to be real.", "There are imaginary modes at 3 of the 4 wavevectors that were calculated. The lowest calculated mode is 32i cm⁻¹ at Γ. It has 55% of its kinetic energy on Se, 24% on Ge and 21% on Sn, and moves the atoms mostly perpendicular to c. Ge moves furthest. So the crystal would distort at 0 K, unless zero-point motion prevents it. Heat can make such a structure stable, which harmonic phonons can't show.", "The remaining notes are on the crystal's structure and ground state.", "In r²SCAN+rVV10, a gap as narrow as this crystal's is often half the real one, or less."]}, "run_times": {"this_property": ["Our DFT code, r²SCAN+rVV10 single point (10 atoms, 256 k-points): 25 s on 4 vCPUs (AMD EPYC).", "Our DFT code, r²SCAN+rVV10 single point, 71 runs: from 11 s (10 atoms, 256 k-points) to 1.9 min (20 atoms, 128 k-points) on 16 vCPUs, summing to 63 min.", "Our DFT code, r²SCAN DFPT permittivity and Born charges with their ground state (10 atoms, 160 k-points, 1,215-point k-mesh for the density and further k-points of its own for the field's response): 5.1 min on 16 vCPUs (Intel Xeon).", "phonopy, phonon spectrum and thermal properties from given force constants (10 atoms): 3 s on 4 vCPUs (AMD EPYC).", "phonopy, phonon density of states from given force constants (10 atoms): 2 s on 4 vCPUs (AMD EPYC).", "Together these used 18 vCPU-hours."]}}